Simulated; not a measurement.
{"formula": "Ca2Pd3Ag", "space_group": "P6_3/mmc", "property": "Bader charges", "method": {"name": "r²SCAN, with Bader's analysis of the density", "program": "our DFT code", "known_error": "In our tests on over 100 crystals, our DFT code's and VASP's mean charges of an element differed by 0.01 e in the median, and by about 0.3 e at most, in perchlorates, where our DFT code's match a calculation with all the electrons."}, "notes": ["A Bader charge is not an oxidation state: in a salt it's usually smaller, and in an alloy it also counts how the atoms share the space.", "Our own script averages the atoms' charges, and gives any maximum of the density on a bond between two like atoms of a non-metal or metalloid to those atoms.", "Electrons between the atoms, as in an electride, count as an atom's unless the density has a maximum there."], "values": {"mean_charges_e": {"Ca": 1.37, "Pd": -0.78, "Ag": -0.39}, "mean_basin_volumes_Å3": {"Ca": 14.0, "Pd": 22.6, "Ag": 21.0}}, "structure": {"cell": {"a": 5.527, "c": 8.833}, "sites": [["Ca", "4f", "1/3", "2/3", 0.0657], ["Pd", "6h", 0.8303, 0.6606, 0.25], ["Ag", "2a", 0, 0, 0]], "relaxed_in": "r²SCAN", "starting_structure": "a calculated one from the Alexandria database"}, "ground_state": {"method": "r²SCAN", "program": "our DFT code", "energy_above_hull_meV_per_atom": 11, "magnetic_order": "none"}, "notes_on_the_results": {"notes": ["The remaining notes are on the crystal's structure and ground state.", "The crystal lies 11 meV per atom above another structure of this formula, one built by analogy with a form of Ca₂Pd₃Cu, in space group R-3m."]}, "run_times": {"this_property": ["Our DFT code, r²SCAN single point with Bader charges (12 atoms, 486 k-points): 41 s on 4 vCPUs (Intel Xeon)."]}}